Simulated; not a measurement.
{"formula": "NaInS2", "space_group": "R-3m", "property": "quasiparticle band gap", "method": {"name": "G₀W₀ from r²SCAN, without phonons or spin–orbit coupling, but for the values that name the coupling", "program": "dft", "known_error": "In our tests on 16 semiconductors with heavy atoms, none an oxide, G₀W₀ from r²SCAN missed the measured band gap by 0.2 eV on average without spin–orbit coupling, and by 0.13 with it."}, "notes": ["For the gap with spin–orbit coupling, each band edge is moved as the coupling moves it in r²SCAN.", "Excitons absorb light below this gap: by some tens of meV in a covalent semiconductor, by up to several tenths of an eV in an oxide, and by 1 to 4 eV where molecular ions or separate groups, such as NO₂⁻ or VO₄³⁻, hold them.", "The DFT code gives the quasiparticle levels, and our own scripts extrapolate them in plane waves and k-points and interpolate them onto a denser mesh of k-points.", "Coordinates of k are in the reciprocal axes of the conventional cell."], "caution": "The crystal's structure or ground state is in some doubt; see the notes after the results.", "values": {"band_gap_eV": 3.28, "gap_type": "indirect", "valence_top_at": "near k = (0, 0.13, 1)", "conduction_bottom_at": "zone-boundary point k = (0, 0.5, 1)", "least_direct_gap_eV": 3.52, "least_direct_gap_at": "zone-boundary point k = (0, 0.5, 1)", "numerical_error_eV": 0.06, "quasiparticle_weight_at_valence_top": 0.76, "quasiparticle_weight_at_conduction_bottom": 0.81, "gap_between_the_same_states_in_r²SCAN_eV": 2.31, "gap_between_the_same_states_with_bare_exchange_eV": 8.5, "band_gap_with_spin_orbit_eV": 3.29, "least_direct_gap_with_spin_orbit_eV": 3.5}, "measured": ["Measured: band gap 2.3 eV."], "structure": {"cell": {"a": 3.822, "c": 19.915}, "sites": [["Na", "3a", 0, 0, 0], ["In", "3b", 0, 0, 0.5], ["S", "6c", 0, 0, 0.24]], "relaxed_in": "r²SCAN", "starting_structure": "a measured one from the Crystallography Open Database"}, "ground_state": {"method": "r²SCAN", "program": "dft", "energy_above_hull_meV_per_atom": 0, "band_gap_eV": 2.31, "magnetic_order": "none"}, "notes_on_the_results": {"notes": ["On 128 k-points, with the screening and the empty bands cut off at 100 eV, G₀W₀'s gap is an unconverged 3.13 eV. Extrapolating the mesh, from 32 and 128 points, changes that by +0.02 eV. Extrapolating the basis, by runs with harder PAW files and cutoffs of up to 400 eV on a coarser mesh, and by a remainder that is fitted to higher cutoffs in small cells, changes it by +0.14 eV. The numerical error is about ±0.06 eV, mostly from the basis.", "Spin–orbit coupling changes r²SCAN's gap by under 0.02 eV.", "The remaining notes are on the crystal's structure and ground state.", "Learned potentials relaxed some other structures of this formula and put them higher, and DFT didn't calculate them, so one may still be lower."]}, "run_times": {"this_property": ["G₀W₀@r²SCAN quasiparticle energies with their ground state, 6 runs (4 atoms): from 4 s (4 k-points, 208 bands, 100 eV screening cutoff) to 25 s (128 k-points, 208 bands, 100 eV screening cutoff) on 4 vCPUs (Intel Xeon), summing to 70 s.", "r²SCAN single point with band energies, 2 runs (4 atoms, 108 k-points): 3 s (bands at 2 k-points) and 5 s (bands at 16 k-points) on 4 vCPUs (Intel Xeon).", "r²SCAN+SOC single point with band energies (4 atoms, 108 k-points, with a search for the band edges over many further k-points): 10 s on 4 vCPUs (Intel Xeon).", "Together these used 5.9 vCPU-minutes."]}}